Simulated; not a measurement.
{"formula": "Ta2Mn3Ru", "space_group": "P6_3/mmc", "property": "altermagnetism and spin splitting", "method": {"name": "r²SCAN", "program": "dft", "known_error": "Its classing of a given order agreed with a second analysis for all 137 antiferromagnets in our tests, so it is as sure as the calculated order and structure."}, "notes": ["These values belong to the calculated collinear order, which may well not be the real one, and another order would have others.", "The values leave out spin–orbit coupling.", "The remaining notes are on the crystal's structure and ground state.", "A non-collinear magnetic order, of which none was calculated, may be lower.", "r²SCAN can give a metal moments that are too large, or that the real one lacks, and can choose the wrong order."], "caution": "The crystal's structure or ground state is in some doubt; see the notes after the results.", "values": {"is_altermagnet": false, "largest_spin_moment_within_a_sphere_μB": 2.6, "best_other_order_less_best_altermagnet_meV_per_magnetic_atom": -51}, "structure": {"cell": {"a": 4.927, "c": 8.16}, "sites": [["Ta", "4f", "1/3", "2/3", 0.0691], ["Mn", "6h", 0.8281, 0.6562, 0.25], ["Ru", "2a", 0, 0, 0]], "relaxed_in": "r²SCAN", "starting_structure": "a calculated one from the Alexandria database"}, "ground_state": {"method": "r²SCAN", "program": "dft", "energy_above_hull_meV_per_atom": 21, "magnetic_order": "antiferromagnetic"}, "notes_on_the_results": {"notes": ["In the calculated order, spins are opposed in 2/3 of the Mn–Mn pairs at 2.39 Å and in none at 2.54 Å. The real crystal's pattern can be another.", "It isn't an altermagnet, since a translation takes one spin's atoms to the other's, which makes the two spins' bands the same at every k-point. Of the orders that were searched, the best altermagnet lies 51 meV per Mn higher. That compares the best order of each sort on the structure and k-points of the search's rougher runs, and so leaves out what each gains by relaxing.", "The remaining notes are on the crystal's structure and ground state.", "In its magnetic order, a distortion strains the crystal by up to 0.9% and shifts atoms by up to 0.04 Å, which is averaged out in the structure that is given."]}}